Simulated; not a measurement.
{"series": "Exchange of hydroxide, oxide or water for C₆H₅NO₂, to give M(VI) with 1 × picolinate, at a net charge of 0", "what_changes": "the element M", "about": "These values are gathered from the members' own records, and the series may have further members that aren't given here. A pair of members is compared in the methods that have both. The methods disagree on it if two put it in opposite orders, each by more than any stated margin, and it's otherwise too close to tell if one is within that margin. Signs are counted likewise. A percentage is null where the mean size is within the margin. Agreement between methods doesn't show that they're right.", "quantities": [{"quantity": "log₁₀ K of exchange, with 12 outer waters", "methods_and_checks": ["Single points in def2-TZVPD and SMD water, with any CCSD(T) in a local approximation (DLPNO) and near its basis limit, on B3LYP-D4's structures and vibrations of the lowest forms that a learned potential proposed, at 25 °C. Any CCSD(T) has ωB97M-V's outer waters. All methods share their arrangements, which scatter by about 6 kJ/mol a solute, so small differences between members may be chance. We found too few measured constants of this sort to check it. As a rough guide, this is the check of our binding constants. Against 553 binding constants that were measured, or follow from measured constants, ωB97M-V's values with 12 outer waters were 2.5 powers of ten off on average (50% of their mean size), with a mean error of +1.8.", "The local approximation can err more for a metal's oxo ions than for other species. On seven such reactions it was within 0.04 eV of canonical CCSD(T) for four, and off by 1.0, 2.2 and 2.3 powers of ten for the rest, the last being for HMnO₄'s pKa with no outer waters, which it puts at −2.0 against the canonical −4.3 (about 50% off)."], "members": [{"member": "Mo", "note": "[MoO₂(OH)₂(H₂O)] + C₆H₅NO₂ ⇌ [MoO₂(C₆H₄NO₂)(OH)(H₂O)] + H₂O. Its record lists a doubt.", "ωB97M-V": 6.9, "PBE0-D3(BJ)": 5.5, "r²SCAN-D4": 4.7}, {"member": "W", "note": "[WO₂(OH)₂(H₂O)₂] + C₆H₅NO₂ ⇌ [WO₂(C₆H₄NO₂)(OH)(H₂O)] + 2 H₂O.", "ωB97M-V": 1.9, "PBE0-D3(BJ)": 2.3, "r²SCAN-D4": -0.8, "CCSD(T)": 3.5}]}, {"quantity": "log₁₀ K of exchange, with no outer waters", "methods_and_checks": ["Single points in def2-TZVPD and SMD water, with any CCSD(T) in a local approximation (DLPNO) and near its basis limit, on B3LYP-D4's structures and vibrations of the lowest forms that a learned potential proposed, at 25 °C. Each species' form was chosen by ωB97M-V, allowing for outer waters, and so needn't be its lowest without them, or in another method. We found too few measured constants of this sort to check it. As a rough guide, this is the check of our binding constants. Against 553 binding constants that were measured, or follow from measured constants, ωB97M-V's values with no outer waters were 9.3 powers of ten off on average (185% of their mean size), with a mean error of +9.3.", "The local approximation can err more for a metal's oxo ions than for other species. On seven such reactions it was within 0.04 eV of canonical CCSD(T) for four, and off by 1.0, 2.2 and 2.3 powers of ten for the rest, the last being for HMnO₄'s pKa with no outer waters, which it puts at −2.0 against the canonical −4.3 (about 50% off)."], "members": [{"member": "Mo", "note": "[MoO₂(OH)₂(H₂O)] + C₆H₅NO₂ ⇌ [MoO₂(C₆H₄NO₂)(OH)(H₂O)] + H₂O. Its record lists a doubt.", "ωB97M-V": 5.2, "PBE0-D3(BJ)": 4.7, "r²SCAN-D4": 4.5, "LC-ωPBE-D3(BJ)": 5.6}, {"member": "W", "note": "[WO₂(OH)₂(H₂O)₂] + C₆H₅NO₂ ⇌ [WO₂(C₆H₄NO₂)(OH)(H₂O)] + 2 H₂O.", "ωB97M-V": 6.2, "PBE0-D3(BJ)": 6.4, "r²SCAN-D4": 5.0, "LC-ωPBE-D3(BJ)": 6.9, "CCSD(T)": 7.8}]}, {"quantity": "the product's shortest bond from the centre to that ligand, in Å", "methods_and_checks": ["B3LYP-D4 in C-PCM water, with no outer waters. Each species' form was chosen by ωB97M-V, allowing for outer waters, and so needn't be its lowest without them, or in another method."], "members": [{"member": "Mo", "note": "In [MoO₂(C₆H₄NO₂)(OH)(H₂O)].", "B3LYP-D4": 2.051}, {"member": "W", "note": "In [WO₂(C₆H₄NO₂)(OH)(H₂O)].", "B3LYP-D4": 2.045}]}]}